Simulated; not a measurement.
{"series": "Capture at the (-1/-2) level of Zn_Ga in zinc-blende GaAs, alone and with a neighbouring defect", "what_changes": "the neighbour", "about": "These values are gathered from the members' own records, and the series may have further members that aren't given here. A pair of members is compared in the methods that have both. The methods disagree on it if two put it in opposite orders, each by more than any stated margin, and it's otherwise too close to tell if one is within that margin. Signs are counted likewise. A percentage is null where the mean size is within the margin. Agreement between methods doesn't show that they're right.", "quantities": [{"quantity": "the level above the valence band, in eV", "methods_and_checks": ["DFT, in supercells of 120 to 224 sites, with the screened hybrid HSE06, r²SCAN with 1/ε∞ of exact exchange (DD-r²SCAN), the middle-range hybrid HISS and plain r²SCAN. Each has its own band edges and its own curves, along the line between the two charges' minima. A small v is a vacancy. HSE06's levels passed their lab check, missing 55 measured ones, mostly in Si, Ge and GaN, by 0.13 eV on average (10% of the gap), while HISS's and r²SCAN's failed it. HSE06's differences within a host missed by 0.14 eV, nearly their own mean size, its only three in oxides were about 0.4 eV too shallow, and no gate oxide or silicon nitride was checked."], "members": [{"member": "Zn_Ga–v_As", "note": "-1 is never the stable charge. Its own record has further notes.", "HSE06": 1.08, "DD-r²SCAN": 1.09, "HISS": 1.33, "r²SCAN": 0.85}, {"member": "Zn_Ga–v_Ga", "note": "Its own record has further notes. The search for starts, in HSE06 or r²SCAN, met a state well under its own lowest Zn_Ga–v_Ga(-1), at this charge or another, in which the host had rearranged further or another defect had formed. That state wasn't taken as a start. The search for starts, in HSE06 or r²SCAN, met a state well under its own lowest Zn_Ga–v_Ga(-2), at this charge or another, in which the host had rearranged further or another defect had formed. That state wasn't taken as a start.", "HSE06": 0.51, "HISS": 0.69}, {"member": "Mg_Ga–Zn_Ga", "note": "Its own record has further notes.", "HSE06": 0.27, "HISS": 0.31}, {"member": "Si_As–Zn_Ga", "note": "Its own record has further notes.", "HSE06": 0.61, "DD-r²SCAN": 0.61, "HISS": 0.77}, {"member": "Cu_Ga–Zn_Ga", "note": "Its own record has further notes.", "HISS": 0.45, "r²SCAN": 0.37}, {"member": "Zn_Ga–Zn_Ga", "note": "Its own record has further notes.", "HSE06": 0.27}, {"member": "Ga_As–Zn_Ga", "note": "Its own record has further notes. It's outside the gap in r²SCAN.", "HSE06": 1.29, "DD-r²SCAN": 1.21, "HISS": 1.51, "r²SCAN": 0.98}]}, {"quantity": "the mean of the two charges' relaxation energies, in eV", "methods_and_checks": ["DFT, in supercells of 120 to 224 sites, with the screened hybrid HSE06, r²SCAN with 1/ε∞ of exact exchange (DD-r²SCAN), the middle-range hybrid HISS and plain r²SCAN. Each has its own band edges and its own curves, along the line between the two charges' minima. A small v is a vacancy. These missed their lab check: 20 in HSE06, mostly in GaN, were too large by 0.17 eV on average (53% of their mean), as an offset and not a factor, though changes within a host were good to 28%."], "members": [{"member": "Zn_Ga–v_As", "note": "-1 is never the stable charge. Its own record has further notes."}, {"member": "Zn_Ga–v_Ga", "note": "Its own record has further notes. HSE06's and DD-r²SCAN's rest on an extended curve."}, {"member": "Mg_Ga–Zn_Ga", "note": "Its own record has further notes. HISS's rests on an extended curve."}, {"member": "Si_As–Zn_Ga", "note": "Its own record has further notes. r²SCAN's rests on an extended curve."}, {"member": "Cu_Ga–Zn_Ga", "note": "Its own record has further notes."}, {"member": "Zn_Ga–Zn_Ga", "note": "Its own record has further notes. HISS's rests on an extended curve."}, {"member": "Ga_As–Zn_Ga", "note": "Its own record has further notes."}]}, {"quantity": "the classical barrier to capturing an electron, in eV, where the level is in the gap and the curves give one under 2.5", "methods_and_checks": ["DFT, in supercells of 120 to 224 sites, with the screened hybrid HSE06, r²SCAN with 1/ε∞ of exact exchange (DD-r²SCAN), the middle-range hybrid HISS and plain r²SCAN. Each has its own band edges and its own curves, along the line between the two charges' minima. A small v is a vacancy. These missed their lab check: half of 16 in HSE06 were 0.12 to 2.3 eV where the measured activation energy is under 0.09, so a high one doesn't show that the real capture is slow."], "members": [{"member": "Zn_Ga–v_As", "note": "-1 is never the stable charge. Its own record has further notes.", "r²SCAN": 0.09}, {"member": "Zn_Ga–v_Ga", "note": "Its own record has further notes. HSE06's, DD-r²SCAN's and HISS's rest on an extended curve."}, {"member": "Mg_Ga–Zn_Ga", "note": "Its own record has further notes. HSE06's is 1.6 to over 2.5, by where the extension begins. HISS's rests on an extended curve."}, {"member": "Si_As–Zn_Ga", "note": "Its own record has further notes."}, {"member": "Cu_Ga–Zn_Ga", "note": "Its own record has further notes. HSE06's, DD-r²SCAN's and r²SCAN's rest on an extended curve."}, {"member": "Zn_Ga–Zn_Ga", "note": "Its own record has further notes. HSE06's and HISS's rest on an extended curve."}, {"member": "Ga_As–Zn_Ga", "note": "Its own record has further notes.", "HSE06": 0.08}]}, {"quantity": "the classical barrier to capturing a hole, in eV, where the level is in the gap and the curves give one under 2.5", "methods_and_checks": ["DFT, in supercells of 120 to 224 sites, with the screened hybrid HSE06, r²SCAN with 1/ε∞ of exact exchange (DD-r²SCAN), the middle-range hybrid HISS and plain r²SCAN. Each has its own band edges and its own curves, along the line between the two charges' minima. A small v is a vacancy. These missed their lab check: half of 16 in HSE06 were 0.12 to 2.3 eV where the measured activation energy is under 0.09, so a high one doesn't show that the real capture is slow."], "members": [{"member": "Zn_Ga–v_As", "note": "-1 is never the stable charge. Its own record has further notes. HSE06's rests on an extended curve. In HSE06 the carrier moves to other atoms on the way to the valence band, and the curves follow it."}, {"member": "Zn_Ga–v_Ga", "note": "Its own record has further notes. HSE06's rests on an extended curve."}, {"member": "Mg_Ga–Zn_Ga", "note": "Its own record has further notes. HSE06's and HISS's rest on an extended curve."}, {"member": "Si_As–Zn_Ga", "note": "Its own record has further notes. HSE06's, DD-r²SCAN's, HISS's and r²SCAN's rest on an extended curve."}, {"member": "Cu_Ga–Zn_Ga", "note": "Its own record has further notes. HSE06's, DD-r²SCAN's, HISS's and r²SCAN's rest on an extended curve."}, {"member": "Zn_Ga–Zn_Ga", "note": "Its own record has further notes. HSE06's and HISS's rest on an extended curve."}, {"member": "Ga_As–Zn_Ga", "note": "Its own record has further notes. HSE06's is not found, as too few points count."}]}]}